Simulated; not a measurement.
{"formula": "Mo0.733W0.267B", "space_group": "Cmcm", "property": "random alloy", "of": {"alloy": "Mo1-xWxB", "x": 0.267}, "method": {"name": "r²SCAN on a special quasirandom cell of 60 atoms, at 0 K and without the entropy of mixing", "program": "The DFT code, and icet 4.0 for the arrangement", "known_error": "We have no test on such alloys, and in our tests on eight alloys of two metals, the mixing energy missed the measured or fitted one by 17 meV per atom on average, and by 48 in Cu–Au."}, "notes": ["Neither end member was found to have moments, and the cell was calculated without spin.", "The formation energy is relative to bcc Mo, bcc W and α-rhombohedral B."], "values": {"mixing_energy_meV_per_atom": -5.6, "interaction_parameter_eV_per_shared_site": -0.057, "formation_energy_eV_per_atom": -0.479, "density_g_per_cm3": 10.48, "volume_Å3_per_atom": 10.31, "volume_above_vegards_law_percent": 0.0}, "structure": {"cell": {"a": 3.152, "b": 8.48, "c": 3.086}, "sites": [[{"Mo": 0.733, "W": 0.267}, "4c", 0, 0.1444, 0.25], ["B", "4c", 0, 0.4397, 0.25]], "relaxed_in": "r²SCAN", "starting_structure": "one between the relaxed MoB and WB, both begun in the structure of MoB, which is a calculated one from the Materials Project"}, "ground_state": {"method": "r²SCAN", "program": "dft", "energy_above_hull_meV_per_atom": 11}, "notes_on_the_results": {"notes": ["Among measured and predicted phases the hull is of WMo3B4 (Imm2) and WMoB2 (I4_1md), and lies 17 meV per atom below the end members in this structure, from which the mixing energy is taken.", "The mixing energy takes the end members on the cell's own k-points, and would be −5.5 meV per atom with them on their usual meshes. In our tests on small cells of metals, the k-points left errors of up to 4 meV per atom in the mixing energy.", "The structure is the supercell's average, in MoB's symmetry, and the atoms lie up to 0.02 Å from its sites. A learned potential took the relaxation's first steps, and DFT finished it."]}, "run_times": {"this_property": ["r²SCAN single point, 4 runs (4 atoms): from 5 s (200 k-points, spin-polarised) to 6 s (768 k-points, light settings) on 4 vCPUs (AMD EPYC), summing to 22 s.", "r²SCAN relaxation (4 atoms, 864 k-points, 7 steps): 8 s on 4 vCPUs (AMD EPYC).", "r²SCAN relaxation (4 atoms, 5,400 k-points, 7 steps): 11 s on 16 vCPUs (AMD EPYC).", "r²SCAN single point with band energies (4 atoms, 1,080 k-points, bands at 807 k-points): 6 s on 4 vCPUs (AMD EPYC).", "The learned potential PET-MAD, first guess at the structure, which DFT may not use (4 atoms): 10 s on 4 vCPUs (AMD EPYC).", "r²SCAN single point, 4 runs (4 atoms): from 6 s (864 k-points, light settings) to 9 s (864 k-points, spin-polarised, light settings) on 4 vCPUs (AMD EPYC), summing to 30 s.", "r²SCAN single point, 3 runs: from 12 s (4 atoms, 2,700 k-points) to 2.5 min (60 atoms, 180 k-points) on 16 vCPUs (AMD EPYC), summing to 2.9 min.", "r²SCAN relaxation (4 atoms, 864 k-points, 5 steps): 11 s on 4 vCPUs (AMD EPYC).", "r²SCAN relaxation, 2 runs: 13 s (4 atoms, 4,992 k-points, 6 steps) and 1.7 min (60 atoms, 80 k-points, 5 steps) on 16 vCPUs (AMD EPYC).", "r²SCAN single point with band energies (4 atoms, 1,080 k-points, bands at 775 k-points): 10 s on 4 vCPUs (AMD EPYC).", "The learned potential PET-MAD, relaxations of the shaken end members, with the choice of their supercell (60 atoms): 38 s on 4 vCPUs (AMD EPYC).", "icet and the learned potential PET-MAD, search for a special quasirandom structure, and its relaxation to start DFT from (60 atoms): 36 s on 4 vCPUs (AMD EPYC).", "Together these used 91 vCPU-minutes.", "Its runs, timed or not, include those on its pure end members."]}}